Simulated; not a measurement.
{"formula": "Fe14GaSi", "space_group": "P4/mmm", "property": "electric field gradients and quadrupole couplings", "method": {"name": "r²SCAN", "program": "dft", "known_error": "In our tests on 74 crystals, none a known magnet or with a U, 83 quadrupole couplings lay typically 10% from the measured ones, but small ones can be far off, and in four salts with nearly degenerate d orbitals Fe's Mössbauer splittings were mostly 1.6 to 3 times too large."}, "notes": ["The gradients are for atoms at rest. Vzz is the tensor's principal value of largest size. A coupling is the size of eQVzz/h, for the isotope's tabulated quadrupole moment Q (Stone, IAEA, INDC(NDS)-0833, 2021). A site's number counts its element's sites in the structure's order.", "The gradients are those of the magnetic state, whose order, uneven filling of the orbitals or slight distortion can give a site a gradient or an asymmetry that the structure's symmetry forbids. Where it makes a site's atoms differ, the largest is given. An NQR line leaves out the hyperfine field of that order, which would split it.", "The remaining notes are on the crystal's structure and ground state.", "r²SCAN puts the magnetic metals Cr, Fe and Co too low in energy beside many of their compounds, so one that has been made can seem unstable, most of all where that element is among its competing phases.", "r²SCAN can give a metal moments that are too large, or that the real one lacks, and can choose the wrong order."], "values": {"sites": {"Fe1": {"Vzz_1e21_V_per_m2": 0.48, "asymmetry": 0.0}, "Fe2": {"Vzz_1e21_V_per_m2": 0.11, "asymmetry": 0.0}, "Fe3": {"Vzz_1e21_V_per_m2": -8.31, "asymmetry": 0.09}, "Fe4": {"Vzz_1e21_V_per_m2": 0.59, "asymmetry": 0.46}, "Fe5": {"Vzz_1e21_V_per_m2": -2.75, "asymmetry": 0.15}, "Ga": {"Vzz_1e21_V_per_m2": -0.55, "asymmetry": 0.0, "Vzz_axis": "along c", "isotope": "69Ga", "quadrupole_coupling_size_MHz": 2.27, "highest_NQR_line_MHz": 1.13}, "Si": {"Vzz_1e21_V_per_m2": 0.37, "asymmetry": 0.0}}}, "structure": {"cell": {"a": 4.961, "c": 7.779}, "sites": [["Fe", "1a", 0, 0, 0], ["Fe", "1c", 0.5, 0.5, 0], ["Fe", "2e", 0, 0.5, 0.5], ["Fe", "2f", 0, 0.5, 0], ["Fe", "8r", 0.2513, 0.2513, 0.2551], ["Ga", "1b", 0, 0, 0.5], ["Si", "1d", 0.5, 0.5, 0.5]], "relaxed_in": "r²SCAN", "starting_structure": "a calculated one from the Alexandria database"}, "ground_state": {"method": "r²SCAN", "program": "dft", "energy_above_hull_meV_per_atom": 64, "magnetic_order": "ferromagnetic"}, "notes_on_the_results": {"notes": ["By Löwdin's projections, Ga's p orbital along the axis of Vzz holds 1.04 electrons, and the two across it 0.95 each on average. These counts move charge from anions to cations, so they compare only between sites with like neighbours, and to about 0.03 electron. In our tests an imbalance of under 0.2 electron followed the gradient poorly.", "At Fe1, Fe2, Fe3, Fe4, Fe5 and Si, a coarser mesh of k-points may change the gradient by up to a quarter, or by 0.04 × 10²¹ V/m² where it is small."]}, "run_times": {"this_property": ["r²SCAN single point with electric field gradients, 2 runs (16 atoms, spin-polarised): 41 s (490 k-points) and 68 s (968 k-points) on 16 vCPUs (AMD EPYC).", "r²SCAN single point (16 atoms, 1,210 k-points, spin-polarised): 1.7 min on 16 vCPUs (AMD EPYC).", "Together these used 56 vCPU-minutes."]}}